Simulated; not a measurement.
{"formula": "Sr2IrCuC", "space_group": "P4/mmm", "property": "electric field gradients and quadrupole couplings", "method": {"name": "r²SCAN", "program": "dft", "known_error": "These runs use's own PAW data, which differ from the ground state's."}, "notes": ["The gradients are for atoms at rest. Vzz is the tensor's principal value of largest size. A coupling is the size of eQVzz/h, for the isotope's tabulated quadrupole moment Q (Stone, IAEA, INDC(NDS)-0833, 2021).", "Spin–orbit coupling is left out, which can move the gradients at and beside Ir. In our tests it moved some heavy elements' by next to nothing, and Bi's in Bi₂Se₃ by over half."], "caution": "Some of these results are doubtful; see the notes after them.", "structure": {"cell": {"a": 5.459, "c": 3.835}, "sites": [["Sr", "2e", 0, 0.5, 0.5], ["Ir", "1a", 0, 0, 0], ["Cu", "1c", 0.5, 0.5, 0], ["C", "1b", 0, 0, 0.5]], "relaxed_in": "r²SCAN", "starting_structure": "a calculated one from the Alexandria database"}, "values": {"sites": {"Sr": {"Vzz_1e21_V_per_m2": -13.5, "asymmetry": 0.21, "isotope": "87Sr", "quadrupole_coupling_size_MHz": 99.9, "highest_NQR_line_MHz": 16.6}, "Ir": {"Vzz_1e21_V_per_m2": -92.0, "asymmetry": 0.0, "Vzz_axis": "along c (towards a neighbouring C)", "isotope": "191Ir", "quadrupole_coupling_size_MHz": 1816, "highest_NQR_line_MHz": 908}, "Cu": {"Vzz_1e21_V_per_m2": null}, "C": {"Vzz_1e21_V_per_m2": -5.52, "asymmetry": 0.0}}}, "ground_state": {"method": "r²SCAN", "program": "dft", "energy_above_hull_meV_per_atom": 95, "magnetic_order": "none"}, "notes_on_the_results": {"notes": ["In 10²¹ V/m², Vzz comes out as −0.09 (asymmetry 0.00) at Cu. That isn't given as a value, since it changes much with the k-points.", "By Löwdin's projections in the DFT code, Ir's d orbitals hold 7.83 electrons, and dxy + dx²−y² − (dxz + dyz)/2 − dz² is +0.78, with z along the axis of Vzz. These counts move charge from anions to cations, so they compare only between sites with like neighbours, and to about 0.03 electron. A positive imbalance makes Vzz more positive, but uneven p orbitals, which aren't counted, often outweigh it.", "The gradient at Ir is less sure than the known error says.", "At Sr and C, a coarser mesh of k-points may change the gradient by up to a quarter, or by 0.04 × 10²¹ V/m² where it is small."]}, "run_times": {"this_property": ["r²SCAN single point with electric field gradients (5 atoms, 3,388 k-points): 48 s on 4 vCPUs (Intel Xeon).", "r²SCAN single point with electric field gradients on a coarser k-mesh as a check (5 atoms, 1,620 k-points): 20 s on 4 vCPUs (Intel Xeon).", "r²SCAN single point (5 atoms, 784 k-points): 12 s on 4 vCPUs (AMD EPYC).", "Together these used 5.3 vCPU-minutes."]}}